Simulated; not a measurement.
{"formula": "Ba2Ag4GeSb3", "space_group": "P-4m2", "property": "Bader charges", "method": {"name": "r²SCAN+rVV10, with Bader's analysis of the density", "program": "our DFT code", "known_error": "In our tests on over 100 crystals, our DFT code's and VASP's mean charges of an element differed by 0.01 e in the median, and by about 0.3 e at most, in perchlorates, where our DFT code's match a calculation with all the electrons."}, "notes": ["Sites are numbered by element in the order of the structure's list, and are given only where an element's atoms differ by 0.05 e or more.", "A Bader charge is not an oxidation state: in a salt it's usually smaller, and in an alloy it also counts how the atoms share the space.", "Our own script averages the atoms' charges, and gives any maximum of the density on a bond between two like atoms of a non-metal or metalloid to those atoms.", "Electrons between the atoms, as in an electride, count as an atom's unless the density has a maximum there.", "The values leave out spin–orbit coupling."], "structure": {"cell": {"a": 4.724, "c": 11.56}, "sites": [["Ba", "2g", 0, 0.5, 0.2473], ["Ag", "1a", 0, 0, 0], ["Ag", "1b", 0.5, 0.5, 0], ["Ag", "2g", 0, 0.5, 0.6267], ["Ge", "1c", 0.5, 0.5, 0.5], ["Sb", "1d", 0, 0, 0.5], ["Sb", "2g", 0, 0.5, 0.8647]], "relaxed_in": "r²SCAN+rVV10", "starting_structure": "a calculated one from the Alexandria database"}, "values": {"mean_charges_e": {"Ba": 1.31, "Ag": -0.25, "Ge": -0.19, "Sb": -0.48}, "charges_of_unlike_sites_e": {"Ag1": -0.16, "Ag2": -0.15, "Ag3": -0.34, "Sb1": -0.28, "Sb2": -0.58}, "mean_basin_volumes_Å3": {"Ba": 27.2, "Ag": 22.2, "Ge": 24.1, "Sb": 30.2}}, "ground_state": {"method": "r²SCAN+rVV10", "program": "our DFT code", "energy_above_hull_meV_per_atom": 47, "magnetic_order": "none"}, "run_times": {"this_property": ["Our DFT code, r²SCAN+rVV10 single point with Bader charges (10 atoms, 384 k-points): 52 s on 4 vCPUs (AMD EPYC)."]}}